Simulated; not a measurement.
{"formula": "Sc3Ag2Zn", "space_group": "P-3m1", "property": "orbital make-up of the electronic states", "method": {"name": "r²SCAN, with Löwdin's projections of the states", "program": "our DFT code", "known_error": "In our tests on 61 crystals, our DFT code and VASP agreed within 0.05 eV on a centre and 1 point on a share nine times in ten, but another choice of orbitals often changes a share by 10 to 60% of itself, and typically moves a centre by 0.1 eV, or by 0.3 for an early metal's d and 0.7 for a metal's p."}, "notes": ["Our DFT code projects the states on free atoms' orbitals, made orthogonal by Löwdin's method, and our own script averages over energy, so counts and shares are approximate.", "A shell's centre is the mean energy of the middle 80% of its filled states, over all its element's atoms, and its marks are the means around their 10% and 90% points. Its count includes its share of the bonds, so a formally empty shell has one too.", "In our tests against measurement (in arXiv:1505.05245 and arXiv:2007.11150), r²SCAN put the d states of Zn and Cd 1.6 to 3.2 eV too high.", "Energies are from the Fermi level, and states are counted down to −12 eV, or −17 for Sc 3d and Zn 3d. A shell may have gaps between its marks, so its centre is a mean and needn't be a level. Weight in a distant band can pull a mark far out, and the centre too.", "Densities of states are of both spins, and are converged to about 5%, except beside narrow peaks and in dips. Those at the Fermi level are averaged over about 0.1 eV, so beside a steep edge they take in its tail.", "The rest of the states lies in shells that aren't named, such as most elements' outer s, or in no orbital, as between the atoms. Most metals' empty p shells aren't projected on, so their neighbours' counts and shares take in part of that weight.", "The d shell of Sc is wide enough to take in part of the neighbours' states, so its weight in the filled states and at the Fermi level can be too high."], "caution": "The crystal's structure or ground state is in some doubt; see the notes after the results.", "structure": {"cell": {"a": 4.794, "c": 11.751}, "sites": [["Sc", "2c", 0, 0, 0.2472], ["Sc", "2d", "1/3", "2/3", 0.0825], ["Sc", "2d", "1/3", "2/3", 0.5857], ["Ag", "1a", 0, 0, 0], ["Ag", "1b", 0, 0, 0.5], ["Ag", "2d", "1/3", "2/3", 0.3293], ["Zn", "2d", "1/3", "2/3", 0.8327]], "relaxed_in": "r²SCAN", "starting_structure": "a calculated one from the Alexandria database"}, "values": {"filled_shells": {"Sc 3d": {"electrons_per_atom": 1.9, "centre_eV": -1.7, "lower_mark_eV": -5.2, "upper_mark_eV": -0.2}, "Ag 4d": {"electrons_per_atom": 9.7, "centre_eV": -5.4, "lower_mark_eV": -5.8, "upper_mark_eV": -4.8}, "Zn 3d": {"electrons_per_atom": 9.9, "centre_eV": -7.21, "lower_mark_eV": -7.3, "upper_mark_eV": -7.2}}, "states_at_the_fermi_level_per_eV_per_atom": 0.66, "mean_states_per_eV_per_atom_in_ranges_from_the_fermi_level": {"−1.5 to 0 eV": 0.64, "−0.3 to 0 eV": 0.63, "0 to 0.3 eV": 0.78, "0 to 1.5 eV": 1.05}, "shares_at_the_fermi_level_percent": {"Sc 3d": 69, "Ag 4d": 3, "the rest": 27}, "states_at_the_fermi_level_per_eV_per_atom_of_its_element": {"Sc 3d": 0.91, "Ag 4d": 0.066, "Zn 3d": 0.013}}, "ground_state": {"method": "r²SCAN", "program": "our DFT code", "energy_above_hull_meV_per_atom": 7, "magnetic_order": "none"}, "notes_on_the_results": {"notes": ["Within 1.5 eV of the Fermi level the density of states, per eV and atom and averaged over about 0.1 eV, is highest (1.82) at +0.45 eV. It stays above half of that from +0.23 to +0.62 eV. Within 1.5 eV of the Fermi level it is lowest (0.21) at +0.80 eV.", "The remaining notes are on the crystal's structure and ground state.", "Another structure of this formula, one from Alexandria in space group P4/mmm, lies 7 meV per atom below the crystal."]}, "run_times": {"this_property": ["Our DFT code, r²SCAN single point with density of states (12 atoms, 243 k-points, 1,536-point k-mesh for the density of states): 27 s on 16 vCPUs (Intel Xeon)."]}}